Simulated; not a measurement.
{"formula": "Ca2Ti2SnO8", "space_group": "C2/m", "property": "effective masses", "method": {"name": "r²SCAN without spin–orbit coupling or phonons, as the bare bands' conductivity masses, averaged over each edge's carriers at 300 K", "program": "The DFT code and BoltzTraP2 26.3.1", "known_error": "We have no test on bands as narrow as its holes', whose masses depend strongly on the functional, and whose real carriers often hop as small polarons, while in our tests the electrons' masses of 12 semiconductors were 8% off HSE06's."}, "notes": ["A carrier's mass is the harmonic mean over directions.", "The distance to the next band is the least at one k-point, among the states within 0.1 eV of the edge.", "Coordinates of k are in the reciprocal axes of the conventional cell.", "The remaining notes are on the crystal's structure and ground state.", "In a wide-gap oxide of Ti, V, Nb, Ta, Mo or W, the gap in r²SCAN is typically 0 to 15% below the measured edge of absorption, by our tests."], "structure": {"cell": {"a": 11.261, "b": 6.097, "c": 5.239, "beta": 111.3}, "sites": [["Ca", "4i", 0.2757, 0, 0.3326], ["Ti", "4g", 0, 0.269, 0], ["Sn", "2c", 0, 0, 0.5], ["O", "4i", 0.1008, 0, 0.9163], ["O", "4i", 0.3989, 0, 0.0527], ["O", "8j", 0.1064, 0.2267, 0.3835]], "relaxed_in": "r²SCAN", "starting_structure": "a calculated one from the Open Quantum Materials Database"}, "values": {"electron_mass_mₑ": 2.8, "electron_masses_by_direction_mₑ": {"along b": 1.1, "at 4° from a": 6.5, "at 4° from the normal to the ab plane": 40}, "electron_density_of_states_mass_mₑ": 4.9, "effective_density_of_conduction_states_at_300_K_per_cm3": 2.7e+20, "conduction_bottom_at": "zone-boundary point k = (0, 0, 0.5)", "distance_to_the_next_conduction_band_eV": 0.17, "hole_mass_mₑ": 4.2, "hole_masses_by_direction_mₑ": {"along b": 2.2, "at 23° from [101]": 6.5, "at 19° from [10−1]": 8.2}, "hole_density_of_states_mass_mₑ": 9.2, "effective_density_of_valence_states_at_300_K_per_cm3": 7e+20, "valence_top_at": "near k = (0.07, 0.49, 0.1)", "distance_to_the_next_valence_band_eV": 0.0}, "ground_state": {"method": "r²SCAN", "program": "dft", "energy_above_hull_meV_per_atom": 41, "magnetic_order": "none"}, "run_times": {"this_property": ["r²SCAN single point with band energies, 5 runs (13 atoms, 60 k-points): from 8 s (bands at 95 k-points) to 16 s (bands at 320 k-points) on 16 vCPUs, summing to 64 s.", "r²SCAN single point with band energies (13 atoms, 60 k-points, bands at 1 k-point): 10 s on 4 vCPUs (AMD EPYC).", "BoltzTraP2, band interpolation and Boltzmann transport (13 atoms, 6 bands, 534 irreducible k-points): 8 s on 4 vCPUs (Intel Xeon).", "Together these used 18 vCPU-minutes."]}}